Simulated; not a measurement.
{"formula": "GdRh3", "space_group": "P6_3/mmc", "property": "magnetic moments under pressure", "method": {"name": "r²SCAN, from cells of slightly less and more volume with the shape and atoms relaxed, at 0 K", "program": "dft", "known_error": "In our tests of r²SCAN on three strongly magnetic metals, the net moment's fall with pressure was within 12% of the measured one in two of them, but three times too small in YFe₂, and in 29 crystals whose d ln m/d ln V was 1 or more, another meta-GGA found no magnetic order in half, and typically differed by a factor of two in the rest."}, "notes": ["The remaining notes are on the crystal's structure and ground state.", "r²SCAN can choose the wrong magnetic order in a metal."], "structure": {"cell": {"a": 5.239, "c": 17.425}, "sites": [["Gd", "2c", "1/3", "2/3", 0.25], ["Gd", "4f", "1/3", "2/3", 0.0421], ["Rh", "2a", 0, 0, 0], ["Rh", "2b", 0, 0, 0.25], ["Rh", "2d", "1/3", "2/3", 0.75], ["Rh", "12k", 0.1671, 0.3342, 0.6269]], "relaxed_in": "r²SCAN", "starting_structure": "a calculated one from the Materials Project"}, "values": {"log_moment_slope_with_log_volume": 0.15, "hydrostatic_bulk_modulus_GPa": 177}, "ground_state": {"method": "r²SCAN", "program": "dft", "energy_above_hull_meV_per_atom": 0, "magnetic_order": "ferromagnetic"}, "notes_on_the_results": {"notes": ["With 2% less and more volume (steps of 0.02 in ln V), and the shape and atoms relaxed, in the same magnetic order, the pressure changes by +3.70 and −3.36 GPa, which is a bulk modulus of 177 GPa. Each 1% of volume changes a by 0.33% and c by 0.34%.", "The integral of the spin density's size, which is 1.89 μB per atom, changes by −0.28% when squeezed and by +0.31% when stretched, so d ln m/d ln V is 0.15. The net moment changes by +0.011 and −0.012 μB per formula unit."]}, "run_times": {"this_property": ["r²SCAN relaxation in a fixed cell, 5 runs (24 atoms, 300 k-points, spin-polarised): from 57 s (1 step) to 2.4 min (4 steps) on 16 vCPUs, summing to 8.3 min."]}}